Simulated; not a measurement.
{"formula": "Tb4Ni10Ga21", "space_group": "C2/m", "property": "relaxed structure and formation energy", "method": {"name": "r²SCAN", "program": "our DFT code", "known_error": "On compounds of trivalent lanthanides with 4f in the core in our tests, it missed measured volumes by 1.5% and five formation enthalpies by 0.1 eV per atom on average. Its competing phases and elements may have used any of our builds. Put on one zero, their energies agreed within 0.13 meV per atom in nine of ten, but about one magnetic run in fifty ended in another state."}, "notes": ["A learned potential took the relaxation's first steps, and DFT finished it. No distortion of lower symmetry was looked for, except any that an order of spins or orbitals brings, so the crystal may be unstable against one.", "The hull is built from a list of measured and predicted phases of these elements, in the same method. Most of those were relaxed by a learned potential and then loosely by DFT, which in a few left the potential's cell as it was.", "The states at the Fermi level are averaged over about 0.1 eV.", "A label such as Tb1 counts that element's sites, in the structure's order.", "Our list of phases has no other structure of this formula, so none was compared.", "Tb is calculated as trivalent, with its 4f electrons held in the core, so their moment and levels are left out. Its PAW file is pslibrary's, regenerated with an added f projector that was set by agreement with VASP.", "Holding 4f in the core leaves false steps in formation energy from one lanthanide to the next. The energy above the hull mostly cancels these steps. A frozen 4f shell overstates the lanthanides' contraction."], "values": {"formation_energy_eV_per_atom": -0.539, "energy_above_hull_meV_per_atom": 13, "band_gap_eV": 0.0, "states_at_fermi_level_per_eV_per_atom": 0.28, "unenhanced_sommerfeld_coefficient_mJ_per_K2_per_mol_of_atoms": 0.67, "density_g_per_cm3": 8.43, "volume_Å3_per_atom": 15.11, "magnetic_order_without_4f_moments": "none", "dimensions_of_bonding": 3, "is_polar": false, "nearest_neighbours_Å": {"Ni–Ga": 2.34, "Tb–Ga": 2.86}, "neighbours": {"Tb1 and Tb2": "11 Ga at 2.86 to 3.40 Å and 4 Ni at 2.99 to 3.17 Å", "Ni1 and Ni2": "7 Ga at 2.36 to 2.57 Å, 1 Ni at 2.72 Å and 2 Tb at 2.99 to 3.09 Å", "Ni3": "7 Ga at 2.34 to 2.58 Å and 2 Tb at 3.12 Å", "Ni4": "8 Ga at 2.44 to 2.68 Å and 2 Tb at 3.17 Å", "Ni5": "9 Ga at 2.46 to 2.57 Å and 1 Ni at 2.79 Å", "Ga1": "4 Ni at 2.46 Å and 8 Ga (2 at 2.57, 2 at 2.62 and 4 at 2.90 Å)", "Ga2 and Ga4": "3 Ni at 2.45 to 2.57 Å, 7 Ga at 2.57 to 3.11 Å and 2 Tb at 2.86 to 2.87 Å", "Ga3": "4 Ni (1 at 2.36, 1 at 2.43 and 2 at 2.44 Å), 5 Ga (3 at 2.73 and 2 at 2.86 Å) and 1 Tb at 2.98 Å", "Ga5 and Ga8": "4 Ni at 2.47 to 2.64 Å, 5 Ga at 2.73 to 2.93 Å and 3 Tb at 2.99 to 3.16 Å", "Ga6 and Ga7": "3 Ni at 2.44 to 2.51 Å, 6 Ga at 2.65 to 3.17 Å and 3 Tb at 2.92 to 3.05 Å", "Ga9": "3 Ni (1 at 2.34, 1 at 2.48 and 1 at 2.51 Å), 10 Ga at 2.90 to 3.17 Å and 2 Tb at 3.38 and 3.40 Å", "Ga10": "5 Ni (1 at 2.51, 2 at 2.55 and 2 at 2.57 Å), 6 Ga at 2.78 to 2.99 Å and 2 Tb at 3.16 and 3.18 Å", "Ga11": "4 Ni (1 at 2.51, 2 at 2.52 and 1 at 2.68 Å), 6 Ga at 2.63 to 2.89 Å and 1 Tb at 3.06 Å"}, "lowest_mixture_of_other_formulas": [{"formula": "Ni2Ga3", "space_group": "P-3m1", "share_of_atoms": 0.619, "formation_energy_eV_per_atom": -0.426, "structure_is_from": "the Materials Project"}, {"formula": "TbGa2", "space_group": "P6/mmm", "share_of_atoms": 0.229, "formation_energy_eV_per_atom": -0.785, "structure_is_from": "the Materials Project"}, {"formula": "TbNiGa2", "space_group": "Cmmm", "share_of_atoms": 0.152, "formation_energy_eV_per_atom": -0.714, "structure_is_by_analogy": true}], "energy_above_that_mixture_meV_per_atom": 13}, "structure": {"cell": {"a": 20.777, "b": 4.058, "c": 15.293, "beta": 124.87}, "sites": [["Tb", "4i", 0.271, 0, 0.6775], ["Tb", "4i", 0.3806, 0, 0.1672], ["Ni", "4i", 0.0013, 0, 0.6846], ["Ni", "4i", 0.153, 0, 0.3898], ["Ni", "4i", 0.2511, 0, 0.8856], ["Ni", "4i", 0.3687, 0, 0.3965], ["Ni", "4i", 0.4761, 0, 0.8942], ["Ga", "2a", 0, 0, 0], ["Ga", "4i", 0.0399, 0, 0.8689], ["Ga", "4i", 0.1016, 0, 0.4985], ["Ga", "4i", 0.1128, 0, 0.204], ["Ga", "4i", 0.1259, 0, 0.6937], ["Ga", "4i", 0.2033, 0, 0.0035], ["Ga", "4i", 0.2529, 0, 0.2061], ["Ga", "4i", 0.2996, 0, 0.4973], ["Ga", "4i", 0.3832, 0, 0.9471], ["Ga", "4i", 0.4347, 0, 0.7042], ["Ga", "4i", 0.4949, 0, 0.4102]], "relaxed_in": "r²SCAN", "before_relaxation": {"source": "a calculated one from the Materials Project", "space_group": "C2/m", "cell": {"a": 20.853, "b": 4.077, "c": 15.453, "beta": 123.94}, "sites": [["Tb", "4i", 0.271, 0, 0.6766], ["Tb", "4i", 0.3802, 0, 0.166], ["Ni", "4i", 0.0017, 0, 0.6854], ["Ni", "4i", 0.1526, 0, 0.3863], ["Ni", "4i", 0.2515, 0, 0.8862], ["Ni", "4i", 0.3669, 0, 0.3951], ["Ni", "4i", 0.4756, 0, 0.8927], ["Ga", "2a", 0, 0, 0], ["Ga", "4i", 0.04, 0, 0.8689], ["Ga", "4i", 0.1021, 0, 0.4973], ["Ga", "4i", 0.1144, 0, 0.2018], ["Ga", "4i", 0.1273, 0, 0.696], ["Ga", "4i", 0.2025, 0, 0.0033], ["Ga", "4i", 0.2521, 0, 0.2052], ["Ga", "4i", 0.2988, 0, 0.4967], ["Ga", "4i", 0.384, 0, 0.9484], ["Ga", "4i", 0.4353, 0, 0.7043], ["Ga", "4i", 0.4941, 0, 0.4096]]}}, "notes_on_the_results": {"notes": ["The formation energy is relative to hcp Tb (taken without spin, though weak 5d moments would lower that metal by about 20 meV per atom in r²SCAN with 4f frozen), ferromagnetic fcc Ni and α-Ga.", "The relaxed crystal is itself among the listed phases, one from the Materials Project, and the Materials Project or the COD lists a sample in its space group.", "No lower state came from starting with parallel spins."]}, "run_times": {"relaxation_and_ground_state": ["The learned potential PET-OMat, first guess at the structure, which DFT may not use (35 atoms): 12 s on 4 vCPUs (Intel Xeon).", "Our DFT code, r²SCAN single point, 5 runs (35 atoms): from 15 s (81 k-points, light settings) to 68 s (192 k-points) on 16 vCPUs (AMD EPYC), summing to 2.4 min.", "Our DFT code, r²SCAN relaxation (35 atoms, 81 k-points, 5 steps): 25 s on 16 vCPUs (AMD EPYC).", "Our DFT code, r²SCAN single point with band energies (35 atoms, 96 k-points, bands at 131 k-points): 2.3 min on 16 vCPUs (Intel Xeon).", "Together these used 82 vCPU-minutes."]}}